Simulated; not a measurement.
{"formula": "Pt3Zn", "space_group": "I4/mmm", "property": "relaxed structure and formation energy", "method": {"name": "r²SCAN", "program": "our DFT code", "known_error": "On alloys and other crystals with few anions or none in our tests, it missed measured formation enthalpies by 0.05 eV per atom and volumes by 1.5% on average. Its competing phases and elements may have used any of our builds. Put on one zero, their energies agreed within 0.13 meV per atom in nine of ten, but about one magnetic run in fifty ended in another state."}, "notes": ["A learned potential took the relaxation's first steps, and DFT finished it. No distortion of lower symmetry was looked for, except any that an order of spins or orbitals brings, so the crystal may be unstable against one.", "The values with spin–orbit coupling rest on a further run, with no atom moved. All the others leave it out. In our tests on six compounds, our DFT code and VASP differed by 0.01 eV per atom on average in the coupling's effect on the formation energy.", "The hull is built from a list of measured and predicted phases of these elements, in the same method. Most of those were relaxed by a learned potential and then loosely by DFT, which in a few left the potential's cell as it was.", "In our tests the cohesive energies of 22 transition metals missed by 0.4 eV per atom on average, and a compound carries its elements' errors in proportion.", "The states at the Fermi level are averaged over about 0.1 eV.", "A label such as Pt1 counts that element's sites, in the structure's order.", "The formation energy is relative to fcc Pt and hcp Zn."], "structure": {"cell": {"a": 3.935, "c": 15.284}, "sites": [["Pt", "4c", 0, 0.5, 0], ["Pt", "4d", 0, 0.5, 0.25], ["Pt", "4e", 0, 0, 0.1243], ["Zn", "4e", 0, 0, 0.376]], "relaxed_in": "r²SCAN", "before_relaxation": {"source": "a calculated one from the Alexandria database", "space_group": "I4/mmm", "cell": {"a": 3.978, "c": 15.366}, "sites": [["Pt", "4c", 0, 0.5, 0], ["Pt", "4d", 0, 0.5, 0.25], ["Pt", "4e", 0, 0, 0.1243], ["Zn", "4e", 0, 0, 0.3763]]}}, "values": {"formation_energy_eV_per_atom": -0.365, "energy_above_hull_meV_per_atom": 0, "cohesive_energy_eV_per_atom": 4.99, "band_gap_eV": 0.0, "states_at_fermi_level_per_eV_per_atom": 0.69, "unenhanced_sommerfeld_coefficient_mJ_per_K2_per_mol_of_atoms": 1.63, "density_g_per_cm3": 18.26, "volume_Å3_per_atom": 14.79, "magnetic_order": "none", "formation_energy_with_spin_orbit_eV_per_atom": -0.338, "band_gap_with_spin_orbit_eV": 0.0, "states_at_fermi_level_with_spin_orbit_per_eV_per_atom": 0.69, "dimensions_of_bonding": 3, "is_polar": false, "nearest_neighbours_Å": {"Pt–Zn": 2.73, "Pt–Pt": 2.74}, "neighbours": {"Pt1": "4 Zn at 2.73 Å and 8 Pt (4 at 2.74 and 4 at 2.78 Å) [cuboctahedron]", "Pt2": "8 Pt (4 at 2.75 and 4 at 2.78 Å) and 4 Zn at 2.75 Å [cuboctahedron]", "Pt3": "8 Pt (4 at 2.74 and 4 at 2.75 Å) and 4 Zn at 2.78 Å [cuboctahedron]", "Zn": "12 Pt (4 at 2.73, 4 at 2.75 and 4 at 2.78 Å) [cuboctahedron]"}, "shortest_distances_of_other_pairs_Å": {"Zn–Zn": 3.79}, "lowest_mixture_of_other_formulas": [{"formula": "Pt5Zn", "space_group": "Cmmm", "share_of_atoms": 0.6, "formation_energy_eV_per_atom": -0.267, "structure_is_from": "Alexandria"}, {"formula": "Pt5Zn3", "space_group": "Cmmm", "share_of_atoms": 0.4, "formation_energy_eV_per_atom": -0.498, "structure_is_from": "Alexandria"}], "energy_above_that_mixture_meV_per_atom": -6}, "measured": ["Measured on ZnPt3 (Pm-3m): volume 14.75 Å³/atom (diffraction)."], "notes_on_the_results": {"notes": ["Another structure of this formula, a measured one (COD 1522607) in space group Pm-3m, lies 1 meV per atom above the crystal, which counts as a tie, and has nearly the same volume.", "No lower state came from starting with parallel or opposed spins."]}, "run_times": {"relaxation_and_ground_state": ["The learned potential PET-MAD, first guess at the structure, which DFT may not use (8 atoms): 11 s on 4 vCPUs (Intel Xeon).", "Our DFT code, r²SCAN single point, 11 runs (8 atoms): from 6 s (64 k-points, spin-polarised) to 25 s (400 k-points, spin-polarised, light settings) on 4 vCPUs (AMD EPYC), summing to 2.5 min.", "Our DFT code, r²SCAN relaxation (8 atoms, 400 k-points, 5 steps): 12 s on 4 vCPUs (AMD EPYC).", "Our DFT code, r²SCAN relaxation (8 atoms, 800 k-points, 4 steps): 11 s on 16 vCPUs (AMD EPYC).", "Our DFT code, r²SCAN single point with band energies (8 atoms, 400 k-points, bands at 172 k-points): 21 s on 4 vCPUs (AMD EPYC).", "Our DFT code, r²SCAN single point with density of states (8 atoms, 144 k-points, 1,152-point k-mesh for the density of states): 12 s on 4 vCPUs (AMD EPYC).", "Our DFT code, r²SCAN+SOC single point with density of states (8 atoms, 144 k-points, 1,152-point k-mesh for the density of states): 13 s on 16 vCPUs (AMD EPYC).", "Together these used 20 vCPU-minutes."]}}